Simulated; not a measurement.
{"formula": "HoRuB4", "space_group": "Pbam", "property": "relaxed structure and formation energy", "method": {"name": "r²SCAN", "program": "our DFT code", "known_error": "On compounds of trivalent lanthanides with 4f in the core in our tests, it missed measured volumes by 1.5% and five formation enthalpies by 0.1 eV per atom on average. Its competing phases and elements may have used one too. Put on one zero, their energies agreed within 0.13 meV per atom in nine of ten, but about one magnetic run in fifty ended in another state."}, "notes": ["A learned potential took the relaxation's first steps, and DFT finished it. No distortion of lower symmetry was looked for, except any that an order of spins or orbitals brings, so the crystal may be unstable against one.", "The hull is built from a list of measured and predicted phases of these elements, in the same method. Most of those were relaxed by a learned potential and then loosely by DFT, which in a few left the potential's cell as it was.", "The states at the Fermi level are averaged over about 0.1 eV.", "A label such as B1 counts that element's sites, in the structure's order.", "The formation energy is relative to hcp Ho (taken without spin, though weak 5d moments would lower it by about 20 meV per atom), hcp Ru and α-rhombohedral B.", "Our list of phases has no other structure of this formula, so none was compared.", "Ho is calculated as trivalent, with its 4f electrons held in the core, so their moment and levels are left out. Its PAW file is pslibrary's, regenerated with an added f projector that was set by agreement with VASP.", "Holding 4f in the core leaves false steps in formation energy from one lanthanide to the next. The energy above the hull mostly cancels these steps. A frozen 4f shell overstates the lanthanides' contraction. In our r²SCAN tests against measured cells, insulators' volumes were typically 2% too large with Pr or Nd and 1 to 2% too small with Dy to Tm, against 0.5% too large with Y, La or Lu."], "structure": {"cell": {"a": 5.928, "b": 11.466, "c": 3.54}, "sites": [["Ho", "4g", 0.1285, 0.15, 0], ["Ru", "4g", 0.1403, 0.4073, 0], ["B", "4h", 0.0242, 0.6917, 0.5], ["B", "4h", 0.1122, 0.5468, 0.5], ["B", "4h", 0.1362, 0.9699, 0.5], ["B", "4h", 0.2111, 0.8145, 0.5]], "relaxed_in": "r²SCAN", "before_relaxation": {"source": "a calculated one from the Materials Project", "space_group": "Pbam", "cell": {"a": 5.932, "b": 11.473, "c": 3.541}, "sites": [["Ho", "4g", 0.1287, 0.15, 0], ["Ru", "4g", 0.1404, 0.4073, 0], ["B", "4h", 0.024, 0.6917, 0.5], ["B", "4h", 0.1122, 0.5468, 0.5], ["B", "4h", 0.1361, 0.9699, 0.5], ["B", "4h", 0.2109, 0.8146, 0.5]]}}, "values": {"formation_energy_eV_per_atom": -0.715, "energy_above_hull_meV_per_atom": 0, "band_gap_eV": 0.0, "states_at_fermi_level_per_eV_per_atom": 0.13, "unenhanced_sommerfeld_coefficient_mJ_per_K2_per_mol_of_atoms": 0.32, "density_g_per_cm3": 8.54, "volume_Å3_per_atom": 10.02, "magnetic_order_without_4f_moments": "none", "dimensions_of_bonding": 3, "is_polar": false, "nearest_neighbours_Å": {"B–B": 1.71, "Ru–B": 2.24, "Ho–B": 2.63}, "neighbours": {"Ho": "14 B at 2.63 to 2.76 Å, 4 Ru (1 at 2.95, 1 at 2.97 and 2 at 3.10 Å) and 2 Ho at 3.54 Å", "Ru": "10 B at 2.24 to 2.39 Å, 1 Ru at 2.70 Å and 4 Ho (1 at 2.95, 1 at 2.97 and 2 at 3.10 Å)", "B1": "3 B (1 at 1.74, 1 at 1.79 and 1 at 1.86 Å), 2 Ru at 2.32 Å and 4 Ho (2 at 2.69 and 2 at 2.76 Å)", "B2": "3 B (1 at 1.71, 1 at 1.73 and 1 at 1.74 Å), 4 Ru (2 at 2.38 and 2 at 2.39 Å) and 2 Ho at 2.63 Å", "B3": "3 B (1 at 1.73, 1 at 1.76 and 1 at 1.84 Å), 2 Ru at 2.32 Å and 4 Ho (2 at 2.72 and 2 at 2.74 Å)", "B4": "3 B (1 at 1.79, 1 at 1.84 and 1 at 1.86 Å), 2 Ru at 2.24 Å and 4 Ho (2 at 2.71 and 2 at 2.76 Å)"}, "lowest_mixture_of_other_formulas": [{"formula": "Ho2RuB6", "space_group": "Pbam", "share_of_atoms": 0.643, "formation_energy_eV_per_atom": -0.776, "structure_is_from": "the Materials Project"}, {"formula": "Ru2B3", "space_group": "P6_3/mmc", "share_of_atoms": 0.238, "formation_energy_eV_per_atom": -0.357, "structure_is_from": "the Materials Project"}, {"formula": "HoB4", "space_group": "P4/mbm", "share_of_atoms": 0.119, "formation_energy_eV_per_atom": -0.671, "structure_is_from": "the Materials Project"}], "energy_above_that_mixture_meV_per_atom": -51}, "notes_on_the_results": {"notes": ["The relaxed crystal is itself among the listed phases, one from the Materials Project, and the Materials Project or the COD lists a sample in its space group.", "No lower state came from starting with parallel spins."]}, "run_times": {"relaxation_and_ground_state": ["The learned potential PET-OMat, first guess at the structure, which DFT may not use (24 atoms): 10 s on 4 vCPUs (Intel Xeon).", "Our DFT code, r²SCAN single point, 2 runs (24 atoms): 18 s (150 k-points, light settings) and 24 s (48 k-points, spin-polarised) on 4 vCPUs (AMD EPYC).", "Our DFT code, r²SCAN single point, 3 runs (24 atoms): from 12 s to 12 s (both of those: 150 k-points, spin-polarised, light settings) on 16 vCPUs (AMD EPYC), summing to 36 s.", "Our DFT code, r²SCAN relaxation (24 atoms, 160 k-points, 6 steps): 17 s on 16 vCPUs (AMD EPYC).", "Our DFT code, r²SCAN single point with band energies (24 atoms, 210 k-points, bands at 179 k-points): 15 s on 16 vCPUs (AMD EPYC).", "Together these used 22 vCPU-minutes."]}}